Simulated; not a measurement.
{"formula": "CaCu2GeS4", "space_group": "I-42m", "property": "large polarons", "method": {"name": "r²SCAN, by Fröhlich's model and Feynman's solution of it, from the band masses, the Born charges and the vibrations at Γ", "program": "dft", "known_error": "In our tests on six simple semiconductors and halides, the electrons' coupling lay within 20% of the value that follows from measurements in five (listed by Devreese, arXiv:cond-mat/0004497) and was half of it in CuCl (whose measured phonon we took from memory), and holes, edges of d or f bands and compounds of Pb, Bi or Po weren't tested."}, "notes": ["Masses are in electron masses, at the polar phonons' energy from each band edge, and α is the Fröhlich coupling. The model leaves out short-range forces, which can trap a carrier whatever its α.", "Here k is in the reciprocal vectors of the cell that is given.", "The remaining notes are on the crystal's structure and ground state.", "r²SCAN puts Cu's and Ag's filled d levels too high, so such a compound's gap is typically 0.6 to 1.1 eV too narrow, and can close."], "caution": "Some of these results are doubtful; see the notes after them.", "values": {"electron_frohlich_coupling": null, "electron_polaron_binding_meV": null, "electron_polaron_mass_m_e": null, "hole_frohlich_coupling": 0.943, "hole_polaron_binding_meV": 33, "hole_polaron_mass_m_e": 1.1, "mean_longitudinal_polar_phonon_meV": 34}, "structure": {"cell": {"a": 5.884, "c": 9.432}, "sites": [["Ca", "2a", 0, 0, 0], ["Cu", "4d", 0, 0.5, 0.25], ["Ge", "2b", 0, 0, 0.5], ["S", "8i", 0.2134, 0.2134, 0.3579]], "relaxed_in": "r²SCAN", "starting_structure": "a calculated one from the Alexandria database"}, "ground_state": {"method": "r²SCAN", "program": "dft", "energy_above_hull_meV_per_atom": 65, "magnetic_order": "none"}, "notes_on_the_results": {"notes": ["ε∞ is 6.71 and ε₀ is 9.88, and 1/ε∞ − 1/ε₀, as a mean over directions, is 0.0477. The longitudinal polar modes that screen most lie between 17 and 51 meV.", "Electrons, at the zone-boundary point k = (0, 0, 1): the conductivity mass is 0.75, and α uses ⟨√m⟩² = 0.75. Summed over the polar modes, α is 0.85, and with a mean phonon of 34 meV the length √(ħ/2mω) is 12.2 Å. The polaron is bound by 29.1 meV, and its mass is 0.87. None of these numbers for the electrons counts as a value, since in r²SCAN another valley at Γ, or a flat stretch of the band, lies within 0.05 eV of their edge, and the model leaves that out.", "Holes, at the zone-boundary point k = (0.5, 0.5, 0): the conductivity mass is 0.93, and α uses ⟨√m⟩² = 0.94. Summed over the polar modes, α is 0.94, and with a mean phonon of 34 meV the length √(ħ/2mω) is 10.9 Å. The polaron is bound by 32.6 meV, and its mass is 1.1. Another valley at Γ, 0.05 eV further from the gap, is left out."]}, "run_times": {"this_property": ["r²SCAN DFPT Γ-point phonons, permittivity and Born charges with their ground state (8 atoms, 5×5×5 k-mesh, further k-points of its own for the field's response): 14 s on 16 vCPUs (AMD EPYC).", "r²SCAN single point with band energies, 6 runs (8 atoms, 75 k-points): from 12 s (bands at 3 k-points) to 29 s (bands at 49 k-points) on 4 vCPUs (Intel Xeon), summing to 1.8 min.", "Together these used 11 vCPU-minutes."]}}